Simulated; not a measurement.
{"molecule": "WF2(OH)", "what": "How difluoro(hydroxo)tungsten ionises, takes up an electron and breaks into ions, in the gas", "formula": "HF2OW", "ligands": {"OH": "hydroxo"}, "about": "Each species is calculated as one molecule in vacuum, in its lowest form found. Molecules are chosen to fill series, and some have never been made.", "series": ["The ions of MF2(OH), in the gas", "The ions of WF2X, in the gas", "The ions of WFₙ(OH), in the gas", "The ions of WF₃₋ₙ(OH)ₙ, in the gas", "Ions by the loss of F from MF2(OH), in the gas", "Ions by the loss of F from WF2X, in the gas", "Ions by the loss of F from WFₙ(OH), in the gas", "Ions by the loss of OH from MF2(OH), in the gas", "Ions by the loss of X from WF2X, in the gas", "Ions by the loss of OH from WFₙ(OH), in the gas"], "method": {"program": "PySCF 2.15.1, with density fitting. Our own code converges most of its orbitals, by direct minimisation, moves the atoms, and does some of its sums in a faster order.", "structures": "Relaxed in ωB97X-D3(BJ) and def2-TZVP (def2-SVP on C and H past 12 atoms), with core potentials beyond Kr, and with diffuse s and p functions for an anion. Differences of its forces gave the harmonic vibrations. Hirshfeld's charges and spins rest on spherical, spin-restricted Hartree–Fock atoms in their ground configurations, with fractional fillings.", "search": "A neutral's shapes, conformers and spins were searched with the learned potential OrbMol-v2, and then with DFT. Each ion was relaxed in its likely spins, first in def2-SVP, from the neutral's structure, from forms that the potential proposed and, with up to 8 atoms, from stretched and bent ones. It's the lowest form that any start reached, even if its bonds changed. Other isomers weren't searched for, and may lie lower.", "energies": "Differences of single points on those structures, with all electrons and scalar relativity (X2C), in x2c-TZVPPall with diffuse s, p and d functions (on H, x2c-TZVPall with a diffuse s). Each electronic state is the lowest found in ωB97X-D3(BJ), and the other methods start from it. Open shells are unrestricted, and so is a singlet where that was found to lower it. The main method is ωB97M-V, whose VV10 term is added after convergence, and B2GP-PLYP is a double hybrid. Each species has the spin that is lowest in ωB97M-V, unless all three other functionals put another lower. PBE0, and r²SCAN more so, tend to spread a hole or an extra electron too widely, which makes such ions too stable. An anion counts only if it holds its electron, in ωB97M-V and at its own structure, since the energy of one that doesn't depends on the basis.", "CCSD(T)": "On BHandHLYP's determinant of the same state, in x2c-QZVPPall with diffuse s to f functions (on H, x2c-TZVPPall with diffuse s and p). The empty orbitals are cut to the natural ones with fillings over about 10⁻⁴, and MP2 adds the rest. The valence is correlated, with the outer core of groups 1 to 12 and the filled d shell of groups 13 and 14. It isn't extrapolated to a complete basis.", "shared_terms": "Every method's value includes the same spin–orbit shift, from two-component X2C with Boettger's screening, in a split-valence basis, with 30% exact and 70% non-collinear Slater exchange, whose spin part is scaled where a transition metal's spin would otherwise change. In tests that scaling itself lowered a state by up to 0.14 eV (2% of an ionisation energy), and which states had it isn't recorded. The shift can also miss much of a degenerate level's lowering, which matters most in small radicals of heavy metals. Adiabatic values and thresholds are for 0 K, with the same unscaled zero-point energies. Vertical ones have none. An affinity is positive where the anion lies below the neutral.", "neutrals_whose_search_was_refined_in_PBE0-D3(BJ)_in_dft": ["WF2", "OH"]}, "checks_against_measurements": ["On 24 measured vertical ionisation energies of transition metals' compounds (d⁰ and d¹⁰ halides and oxides, metallocenes and two carbonyls), ωB97M-V is off by a mean of 0.22 eV (2.3%), which passes the limit of 5% that was set beforehand, as do its trends. It had no case like this one, so this counts as unchecked.", "On 23 measured adiabatic ionisation energies of transition metals' compounds (small oxides, carbonyls, Cp compounds and three monofluorides), ωB97M-V is off by a mean of 0.22 eV (2.9%), which passes the limit of 5% that was set beforehand, as do its trends. It had no case like this one, so this counts as unchecked.", "On 36 measured adiabatic electron affinities of transition metals' compounds (mostly oxides and carbonyls, with only two halides), ωB97M-V is off by a mean of 0.20 eV (9.8%), which passes the limit of 12% that was set beforehand, as do its trends. It had no case like this one, so this counts as unchecked.", "On 14 measured vertical detachment energies (two thirds of them of metal halides' closed-shell anions), ωB97M-V is off by a mean of 0.13 eV (2.7%), but that is too few to judge. It gave no value for 1 more. Its mean signed error is -2.0%, and its largest is 0.22 eV. Its differences between related molecules are 17% off, and 5 of the 5 that are clearly not zero have the right sign. The other methods' mean errors are PBE0-D3(BJ) 11.1% on 14, r²SCAN-D4 15.0% on 14, B2GP-PLYP-D3(BJ) 5.4% on 14, CCSD(T) 1.2% on 14.", "On 16 measured thresholds of dissociative ionisation (of halomethanes, three hydrides and three carbonyls), ωB97M-V is off by a mean of 0.25 eV (2.1%), which passes the limit of 3% that was set beforehand, as do its trends. It had no case like this one, so this counts as unchecked.", "Vertical affinities and the other thresholds have no check of their own."], "check_of_the_search": "120 of these molecules, of up to 25 atoms, were drawn at random and calculated again from other starts, with twice the search. Of 63 main-group ones, 59 kept their ionisation energies and adiabatic affinity within 0.05 eV (about 0.5% of an ionisation energy), and in 1 a value changed by over 0.2 eV or only one search found the ion. Of 57 with a transition metal, 54 kept their ionisation energies and adiabatic affinity within 0.05 eV (about 0.5% of an ionisation energy), and in none a value changed by over 0.2 eV or only one search found the ion.", "check_in_a_second_code": "Psi4 1.11 repeated ωB97M-V's single points for 56 small molecules drawn at random, from its own first guess and with no search for the electronic state. Of 99 adiabatic ionisation energies and affinities, 88 agree within 0.02 eV (about 0.2% of an ionisation energy, or 1% of an affinity), and 9 differ by over 0.1 eV. In 8 of those Psi4's total energies are the higher, as they would be if it stopped in a higher state. The median difference is 0.3 meV. ", "doubts": ["Some of these results are doubtful; see the notes after them."], "ionisation": {"vertical_ionisation_energy": {"eV": {"ωB97M-V": 8.52, "PBE0-D3(BJ)": 8.56, "r²SCAN-D4": 8.37, "B2GP-PLYP-D3(BJ)": 8.44, "CCSD(T)": 8.49}, "agreement": "They agree on its sign, and span 0.19 eV (2% of ωB97M-V's).", "of_which_eV": {"spin–orbit": -0.15}}, "adiabatic_ionisation_energy": {"eV": {"ωB97M-V": 7.57, "PBE0-D3(BJ)": 7.74, "r²SCAN-D4": 7.54, "B2GP-PLYP-D3(BJ)": 7.62, "CCSD(T)": 7.71}, "agreement": "They agree on its sign, and span 0.20 eV (3% of ωB97M-V's).", "of_which_eV": {"zero-point": 0.0, "spin–orbit": -0.23}}, "the_ion's_relaxation_from_the_neutral's_structure_in_ωB97M-V_eV": -0.86, "the_orbital_that_is_emptied_in_ωB97M-V": {"percent_on": {"W 5d": 81, "F 2p": 16}, "rms_radius_Å": 1.3, "without_that_electron_it_is_a": "triplet"}}, "attachment": {"vertical_electron_affinity": {"eV": {"ωB97M-V": 1.02, "PBE0-D3(BJ)": 0.9, "r²SCAN-D4": 0.92, "B2GP-PLYP-D3(BJ)": 1.02, "CCSD(T)": 1.09}, "agreement": "They agree on its sign, and span 0.19 eV (19% of ωB97M-V's).", "of_which_eV": {"spin–orbit": 0.0}}, "adiabatic_electron_affinity": {"eV": {"ωB97M-V": 1.09, "PBE0-D3(BJ)": 0.96, "r²SCAN-D4": 0.99, "B2GP-PLYP-D3(BJ)": 1.1, "CCSD(T)": 1.18}, "agreement": "They agree on its sign, and span 0.22 eV (20% of ωB97M-V's).", "of_which_eV": {"zero-point": 0.02, "spin–orbit": -0.01}}, "anion's_vertical_detachment_energy": {"eV": {"ωB97M-V": 1.21, "PBE0-D3(BJ)": 1.09, "r²SCAN-D4": 1.1, "B2GP-PLYP-D3(BJ)": 1.22, "CCSD(T)": 1.28}, "agreement": "They agree on its sign, and span 0.19 eV (16% of ωB97M-V's).", "of_which_eV": {"spin–orbit": 0.0}}, "the_ion's_relaxation_from_the_neutral's_structure_in_ωB97M-V_eV": -0.06, "the_extra_electron's_orbital_in_the_relaxed_anion_in_ωB97M-V": {"percent_on": {"W 6s": 49, "W 5d": 42, "beyond the free atoms' filled and partly filled shells": 6}, "rms_radius_Å": 2.1, "without_that_electron_it_is_a": "quartet"}}, "breaking": {"a_threshold_is": "The least energy that an electron has to bring, for two parts at rest in their lowest forms. An ion can appear later than that, since no barrier or rate of breaking is calculated, and attachment happens only at the molecule's resonances, which aren't calculated either. A negative threshold means that the step gives out energy. To break a bond into neutrals or an ion pair, an electron usually has to excite the molecule first, which can take several eV more than the energy given. Only the breaks that are listed were calculated, and another, such as one within a ligand or the loss of H2 or HX, may need less.", "breaks": [{"parts": [{"species": "WF(OH)", "name": "fluoro(hydroxo)tungsten", "spins": {"WF(OH)": "triplet", "WF(OH)⁺": "quartet", "WF(OH)⁻": "quartet"}, "in_ωB97M-V_eV": {"adiabatic ionisation energy": 7.87, "adiabatic electron affinity": 0.7}}, {"species": "F", "name": "fluorine atom", "spins": {"F": "doublet", "F⁺": "triplet", "F⁻": "singlet"}, "in_ωB97M-V_eV": {"adiabatic ionisation energy": 17.43, "adiabatic electron affinity": 3.34}}], "thresholds": [{"bond dissociation energy at 0 K": "WF2(OH) → WF(OH) + F", "eV": {"ωB97M-V": 5.18, "PBE0-D3(BJ)": 5.48, "r²SCAN-D4": 5.81, "B2GP-PLYP-D3(BJ)": 5.27, "CCSD(T)": 5.27}, "agreement": "They agree on its sign, and span 0.63 eV (12% of ωB97M-V's).", "of_which_eV": {"zero-point": -0.06, "spin–orbit": -0.07}}, {"dissociative ionisation": "e⁻ + WF2(OH) → WF(OH)⁺ + F + 2 e⁻", "eV": {"ωB97M-V": 13.04, "PBE0-D3(BJ)": 12.95, "r²SCAN-D4": 13.05, "B2GP-PLYP-D3(BJ)": 12.94, "CCSD(T)": 12.92}, "agreement": "They agree on its sign, and span 0.13 eV (1% of ωB97M-V's).", "of_which_eV": {"zero-point": -0.05, "spin–orbit": 0.01}, "dissociation_energy_of_WF2(OH)⁺_into_these_in_ωB97M-V_eV": 5.47}, {"dissociative ionisation": "e⁻ + WF2(OH) → WF(OH) + F⁺ + 2 e⁻", "eV": {"ωB97M-V": 22.61, "PBE0-D3(BJ)": 22.91, "r²SCAN-D4": 23.33, "B2GP-PLYP-D3(BJ)": 22.64, "CCSD(T)": 22.59}, "agreement": "They agree on its sign, and span 0.74 eV (3% of ωB97M-V's).", "of_which_eV": {"zero-point": -0.06, "spin–orbit": -0.07}, "dissociation_energy_of_WF2(OH)⁺_into_these_in_ωB97M-V_eV": 15.04}, {"dissociative attachment": "e⁻ + WF2(OH) → WF(OH)⁻ + F", "eV": {"ωB97M-V": 4.48, "PBE0-D3(BJ)": 4.67, "r²SCAN-D4": 4.97, "B2GP-PLYP-D3(BJ)": 4.57, "CCSD(T)": 4.43}, "agreement": "They agree on its sign, and span 0.54 eV (12% of ωB97M-V's).", "of_which_eV": {"zero-point": -0.11, "spin–orbit": 0.02}, "dissociation_energy_of_WF2(OH)⁻_into_these_in_ωB97M-V_eV": 5.57}, {"dissociative attachment": "e⁻ + WF2(OH) → WF(OH) + F⁻", "eV": {"ωB97M-V": 1.84, "PBE0-D3(BJ)": 2.26, "r²SCAN-D4": 2.52, "B2GP-PLYP-D3(BJ)": 1.91, "CCSD(T)": 1.92}, "agreement": "They agree on its sign, and span 0.68 eV (37% of ωB97M-V's).", "of_which_eV": {"zero-point": -0.06, "spin–orbit": -0.07}, "dissociation_energy_of_WF2(OH)⁻_into_these_in_ωB97M-V_eV": 2.94}, {"ion pair": "e⁻ + WF2(OH) → WF(OH)⁺ + F⁻ + e⁻", "eV": {"ωB97M-V": 9.71, "PBE0-D3(BJ)": 9.73, "r²SCAN-D4": 9.76, "B2GP-PLYP-D3(BJ)": 9.58, "CCSD(T)": 9.57}, "agreement": "They agree on its sign, and span 0.19 eV (2% of ωB97M-V's).", "of_which_eV": {"zero-point": -0.05, "spin–orbit": 0.01}}]}, {"parts": [{"species": "WF2", "name": "tungsten difluoride", "spins": {"WF2": "triplet", "WF2⁺": "quartet", "WF2⁻": "quartet"}, "in_ωB97M-V_eV": {"adiabatic ionisation energy": 8.76, "adiabatic electron affinity": 0.95}}, {"species": "OH", "name": "hydroxyl radical", "spins": {"OH": "doublet", "OH⁺": "triplet", "OH⁻": "singlet"}, "in_ωB97M-V_eV": {"adiabatic ionisation energy": 12.98, "adiabatic electron affinity": 1.7}}], "thresholds": [{"bond dissociation energy at 0 K": "WF2(OH) → WF2 + OH", "eV": {"ωB97M-V": 4.16, "PBE0-D3(BJ)": 4.51, "r²SCAN-D4": 4.74, "B2GP-PLYP-D3(BJ)": 4.32, "CCSD(T)": 4.29}, "agreement": "They agree on its sign, and span 0.58 eV (14% of ωB97M-V's).", "of_which_eV": {"zero-point": -0.14, "spin–orbit": -0.24}}, {"dissociative ionisation": "e⁻ + WF2(OH) → WF2⁺ + OH + 2 e⁻", "eV": {"ωB97M-V": 12.92, "PBE0-D3(BJ)": 12.87, "r²SCAN-D4": 12.86, "B2GP-PLYP-D3(BJ)": 12.89, "CCSD(T)": 12.84}, "agreement": "They agree on its sign, and span 0.08 eV (1% of ωB97M-V's).", "of_which_eV": {"zero-point": -0.13, "spin–orbit": 0.0}, "dissociation_energy_of_WF2(OH)⁺_into_these_in_ωB97M-V_eV": 5.35}, {"dissociative ionisation": "e⁻ + WF2(OH) → WF2 + OH⁺ + 2 e⁻", "eV": {"ωB97M-V": 17.14, "PBE0-D3(BJ)": 17.47, "r²SCAN-D4": 17.73, "B2GP-PLYP-D3(BJ)": 17.25, "CCSD(T)": 17.22}, "agreement": "They agree on its sign, and span 0.59 eV (3% of ωB97M-V's).", "of_which_eV": {"zero-point": -0.18, "spin–orbit": -0.24}, "dissociation_energy_of_WF2(OH)⁺_into_these_in_ωB97M-V_eV": 9.57}, {"dissociative attachment": "e⁻ + WF2(OH) → WF2⁻ + OH", "eV": {"ωB97M-V": 3.22, "PBE0-D3(BJ)": 3.45, "r²SCAN-D4": 3.66, "B2GP-PLYP-D3(BJ)": 3.36, "CCSD(T)": 3.22}, "agreement": "They agree on its sign, and span 0.44 eV (14% of ωB97M-V's).", "of_which_eV": {"zero-point": -0.16, "spin–orbit": -0.01}, "dissociation_energy_of_WF2(OH)⁻_into_these_in_ωB97M-V_eV": 4.31}, {"dissociative attachment": "e⁻ + WF2(OH) → WF2 + OH⁻", "eV": {"ωB97M-V": 2.46, "PBE0-D3(BJ)": 2.94, "r²SCAN-D4": 3.13, "B2GP-PLYP-D3(BJ)": 2.58, "CCSD(T)": 2.51}, "agreement": "They agree on its sign, and span 0.67 eV (27% of ωB97M-V's).", "of_which_eV": {"zero-point": -0.13, "spin–orbit": -0.24}, "dissociation_energy_of_WF2(OH)⁻_into_these_in_ωB97M-V_eV": 3.55}, {"ion pair": "e⁻ + WF2(OH) → WF2⁺ + OH⁻ + e⁻", "eV": {"ωB97M-V": 11.22, "PBE0-D3(BJ)": 11.29, "r²SCAN-D4": 11.25, "B2GP-PLYP-D3(BJ)": 11.15, "CCSD(T)": 11.06}, "agreement": "They agree on its sign, and span 0.23 eV (2% of ωB97M-V's).", "of_which_eV": {"zero-point": -0.13, "spin–orbit": 0.0}}]}], "notes": ["In ωB97M-V the lowest dissociative ionisation here is e⁻ + WF2(OH) → WF2⁺ + OH + 2 e⁻, at 12.92 eV. It's the lowest in the other methods too.", "In ωB97M-V the lowest dissociative attachment here is e⁻ + WF2(OH) → WF(OH) + F⁻, at 1.84 eV. It's the lowest in the other methods too."]}, "structures": [{"species": "WF2(OH)", "spin": "quartet", "⟨S²⟩_in_ωB97M-V": 3.76, "spins_relaxed": ["doublet", "quartet"], "electronic_energies_of_other_low_spins_over_this_one_eV": {"doublet": {"ωB97M-V": 0.02, "PBE0-D3(BJ)": 0.2, "r²SCAN-D4": 0.08, "B2GP-PLYP-D3(BJ)": 0.05}}, "starts_relaxed": {"by the learned potential": 50, "by DFT": 10}, "in_ωB97X-D3(BJ)": {"parts": [{"part": "W", "count": 1, "Hirshfeld_charge_e": 0.64, "Hirshfeld_spin": 2.72}, {"part": "F", "count": 2, "distances_Å": {"W–F": 1.884}, "Hirshfeld_charge_e": -0.24, "Hirshfeld_spin": 0.09}, {"part": "OH", "count": 1, "distances_Å": {"W–O": 1.89}, "Hirshfeld_charge_e": -0.15, "Hirshfeld_spin": 0.1}], "angles_degrees": {"F–W–F": [122], "F–W–O": [119]}, "zero_point_energy_eV": 0.469, "harmonic_wavenumbers_cm⁻¹": "145 155 169 476 667 668 723 730 3838", "atoms_Å": "W 0.000 0.000 0.000; F -1.231 1.251 -0.686; F 0.046 -0.450 1.830; O 1.195 -0.855 -1.189; H 2.064 -0.490 -1.386"}}, {"species": "WF2(OH)⁺", "spin": "singlet", "⟨S²⟩_in_ωB97M-V": 0.37, "spins_relaxed": ["singlet", "triplet"], "electronic_energies_of_other_low_spins_over_this_one_eV": {"triplet": {"ωB97M-V": 0.11, "PBE0-D3(BJ)": -0.03, "r²SCAN-D4": 0.03, "B2GP-PLYP-D3(BJ)": 0.02}}, "starts_relaxed": {"by the learned potential": 48, "by DFT": 14}, "in_ωB97X-D3(BJ)": {"parts": [{"part": "W", "count": 1, "Hirshfeld_charge_e": 1.04, "Hirshfeld_spin": 0.0}, {"part": "F", "count": 2, "distances_Å": {"W–F": 1.79}, "Hirshfeld_charge_e": -0.08, "Hirshfeld_spin": 0.0}, {"part": "OH", "count": 1, "distances_Å": {"W–O": 1.76}, "Hirshfeld_charge_e": 0.11, "Hirshfeld_spin": 0.0}], "angles_degrees": {"F–W–F": [119], "F–W–O": [120]}, "zero_point_energy_eV": 0.466, "harmonic_wavenumbers_cm⁻¹": "126 129 166 311 523 764 788 928 3784", "atoms_Å": "W 0.000 0.000 0.000; F -1.117 1.264 -0.599; F 0.086 -0.332 1.757; O 1.001 -0.907 -1.128; H 1.552 -1.409 -1.748"}}, {"species": "WF2(OH)⁻", "spin": "triplet", "⟨S²⟩_in_ωB97M-V": 2.04, "spins_relaxed": ["singlet", "triplet", "quintet"], "electronic_energies_of_other_low_spins_over_this_one_eV": {"singlet": {"ωB97M-V": 0.36, "PBE0-D3(BJ)": 0.37, "r²SCAN-D4": 0.3, "B2GP-PLYP-D3(BJ)": 0.35, "note": "This is a mixture of spins (⟨S²⟩ is 0.89 in ωB97M-V), so the pure singlet's gap may differ much. It's probably about twice as large."}}, "starts_relaxed": {"by the learned potential": 66, "by DFT": 22}, "in_ωB97X-D3(BJ)": {"parts": [{"part": "W", "count": 1, "Hirshfeld_charge_e": -0.07, "Hirshfeld_spin": 1.82}, {"part": "F", "count": 2, "distances_Å": {"W–F": 1.918}, "Hirshfeld_charge_e": -0.32, "Hirshfeld_spin": 0.07}, {"part": "OH", "count": 1, "distances_Å": {"W–O": 1.921}, "Hirshfeld_charge_e": -0.29, "Hirshfeld_spin": 0.05}], "angles_degrees": {"F–W–F": [121], "F–W–O": [120]}, "zero_point_energy_eV": 0.445, "harmonic_wavenumbers_cm⁻¹": "123 140 160 511 595 596 639 738 3682", "atoms_Å": "W 0.000 0.000 0.000; F -1.258 1.296 -0.646; F 0.085 -0.437 1.866; O 1.130 -0.927 -1.246; H 1.947 -0.408 -1.319"}}], "notes_on_the_results": {"doubts": ["The doublet of WF2(OH) lies too close to its quartet to be sure of its spin.", "The methods disagree on the spin of WF2(OH)⁺: the triplet is lower in PBE0-D3(BJ), by up to 0.03 eV. The relaxed WF2(OH)⁺ is taken as the singlet in every method.", "In ωB97M-V, WF2(OH)⁺ is a mixture of spins (⟨S²⟩ is 0.37, against 0.00 for a pure singlet), and no energy is corrected for that.", "The methods disagree on the spin of WF(OH): the singlet is lower in r²SCAN-D4, by up to 0.12 eV. The relaxed WF(OH) is taken as the triplet in every method.", "The methods disagree on the spin of WF2: the singlet is lower in r²SCAN-D4, by up to 0.13 eV. The relaxed WF2 is taken as the triplet in every method.", "The methods disagree on the spin of WF2: the quintet is lower in r²SCAN-D4, by up to 0.09 eV. The relaxed WF2 is taken as the triplet in every method.", "The methods disagree on the spin of WF2⁻: the doublet is lower in r²SCAN-D4, by up to 0.04 eV. The relaxed WF2⁻ is taken as the quartet in every method.", "In the reference determinant of B2GP-PLYP-D3(BJ), WF2(OH)⁻ at the neutral's structure is a mixture of spins (⟨S²⟩ is 2.18, against 2.00 for a pure triplet), which makes B2GP-PLYP-D3(BJ) less sure."]}, "run_times": ["search over shapes, conformers and spins, with the learned potential OrbMol-v2, 2 runs (4 to 5 atoms): 19 to 29 s each on 4 vCPUs (AMD EPYC).", "ωB97X-D3(BJ) relaxations of a neutral species, with its vibrations, and its single points in four functionals and with spin–orbit coupling, and its ions at that structure, its Hartree–Fock orbitals and its dipole in small fields, in PySCF, 5 runs (1 to 5 atoms): 14 to 851 s each on 4 vCPUs (AMD EPYC, Intel Xeon).", "CCSD(T) in a quadruple-zeta basis, in PySCF, 6 runs (5 atoms): 263 to 502 s each on 16 vCPUs (AMD EPYC, Intel Xeon).", "search over the ions' shapes, conformers and spins, with the learned potential OrbMol-v2, 3 runs (3 to 5 atoms): 27 to 49 s each on 4 vCPUs (AMD EPYC).", "ωB97X-D3(BJ) relaxations of a cation, with its vibrations, and its single points in four functionals and with spin–orbit coupling, in PySCF, 5 runs (1 to 5 atoms): 10 to 1,022 s each on 4 vCPUs (AMD EPYC).", "ωB97X-D3(BJ) relaxations of an anion, with its vibrations, and its single points in four functionals and with spin–orbit coupling, in PySCF, 5 runs (1 to 5 atoms): 13 to 1,581 s each on 4 vCPUs (AMD EPYC, Intel Xeon).", "CCSD(T) in a quadruple-zeta basis, in PySCF, 12 runs (3 to 4 atoms): 111 to 403 s each on 8 vCPUs (AMD EPYC, Intel Xeon).", "CCSD(T) in a quadruple-zeta basis, in PySCF, 6 runs (1 to 2 atoms): 7 to 8 s each on 4 vCPUs (AMD EPYC)."]}